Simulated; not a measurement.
{"formula": "SrHf2Pt2", "space_group": "I4/mmm", "property": "relaxed structure and formation energy", "method": {"name": "r²SCAN", "program": "dft", "known_error": "On alloys and other crystals with few anions or none in our tests, it missed measured formation enthalpies by 0.05 eV per atom and volumes by 1.5% on average. Its competing phases and elements may have used any of our builds. Put on one zero, their energies agreed within 0.13 meV per atom in nine of ten, but about one magnetic run in fifty ended in another state."}, "notes": ["A learned potential took the relaxation's first steps, and DFT finished it. No distortion of lower symmetry was looked for, except any that an order of spins or orbitals brings, so the crystal may be unstable against one.", "The values with spin–orbit coupling rest on a further run, with no atom moved. All the others leave it out.", "The hull is built from a list of measured and predicted phases of these elements, in the same method. Most of those were relaxed by a learned potential and then loosely by DFT, which in a few left the potential's cell as it was.", "In our tests the cohesive energies of 22 transition metals missed by 0.4 eV per atom on average, and a compound carries its elements' errors in proportion.", "The states at the Fermi level are averaged over about 0.1 eV.", "The formation energy is relative to fcc Sr (ferromagnetic in r²SCAN, unlike the real metal; the moments lower that metal by about 8 meV per Sr atom), hcp Hf and fcc Pt.", "Our list of phases has no other structure of this formula, so none was compared."], "values": {"formation_energy_eV_per_atom": -0.914, "energy_above_hull_meV_per_atom": 67, "cohesive_energy_eV_per_atom": 6.09, "band_gap_eV": 0.0, "states_at_fermi_level_per_eV_per_atom": 0.55, "unenhanced_sommerfeld_coefficient_mJ_per_K2_per_mol_of_atoms": 1.29, "density_g_per_cm3": 11.86, "volume_Å3_per_atom": 23.38, "magnetic_order": "none", "formation_energy_with_spin_orbit_eV_per_atom": -0.916, "band_gap_with_spin_orbit_eV": 0.0, "states_at_fermi_level_with_spin_orbit_per_eV_per_atom": 0.57, "dimensions_of_bonding": 3, "is_polar": false, "nearest_neighbours_Å": {"Hf–Pt": 2.69, "Sr–Pt": 3.54}, "neighbours": {"Sr": "8 Pt at 3.54 Å and 8 Hf at 3.58 Å", "Hf": "4 Pt at 2.69 Å, 4 Hf at 3.27 Å and 4 Sr at 3.58 Å [distorted cuboctahedron]", "Pt": "4 Hf at 2.69 Å, 1 Pt at 2.73 Å and 4 Sr at 3.54 Å"}, "lowest_mixture_of_other_formulas": [{"formula": "HfPt", "space_group": "Cmcm", "share_of_atoms": 0.667, "formation_energy_eV_per_atom": -1.221, "structure_is_from": "the Materials Project"}, {"formula": "Sr6Pt", "space_group": "Pnma", "share_of_atoms": 0.233, "formation_energy_eV_per_atom": -0.349, "structure_is_from": "Alexandria"}, {"formula": "Hf2Pt", "space_group": "Fd-3m", "share_of_atoms": 0.1, "formation_energy_eV_per_atom": -0.846, "structure_is_by_analogy": true}], "energy_above_that_mixture_meV_per_atom": 67}, "structure": {"cell": {"a": 4.627, "c": 10.923}, "sites": [["Sr", "2a", 0, 0, 0], ["Hf", "4d", 0, 0.5, 0.25], ["Pt", "4e", 0, 0, 0.3752]], "relaxed_in": "r²SCAN", "before_relaxation": {"source": "a calculated one from the Alexandria database", "space_group": "I4/mmm", "cell": {"a": 4.636, "c": 11.027}, "sites": [["Sr", "2a", 0, 0, 0], ["Hf", "4d", 0, 0.5, 0.25], ["Pt", "4e", 0, 0, 0.3745]]}}, "notes_on_the_results": {"notes": ["No lower state came from starting with parallel or opposed spins."]}, "run_times": {"relaxation_and_ground_state": ["The learned potential PET-MAD, first guess at the structure, which DFT may not use (5 atoms): 14 s on 4 vCPUs (Intel Xeon).", "r²SCAN single point, 11 runs: from 4 s (5 atoms, 75 k-points, spin-polarised) to 20 s (10 atoms, 128 k-points, spin-polarised, light settings) on 4 vCPUs (AMD EPYC), summing to 1.7 min.", "r²SCAN relaxation (5 atoms, 400 k-points, 6 steps): 10 s on 4 vCPUs (AMD EPYC).", "r²SCAN single point with band energies (5 atoms, 400 k-points, bands at 172 k-points): 11 s on 4 vCPUs (AMD EPYC).", "r²SCAN single point with density of states (5 atoms, 147 k-points, 1,176-point k-mesh for the density of states): 8 s on 4 vCPUs (AMD EPYC).", "r²SCAN+SOC single point with density of states (5 atoms, 147 k-points, 1,176-point k-mesh for the density of states): 17 s on 16 vCPUs (AMD EPYC).", "Together these used 14 vCPU-minutes."]}}